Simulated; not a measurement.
{"formula": "Ca5Au6Si4", "space_group": "Cm", "property": "electric field gradients and quadrupole couplings", "method": {"name": "r²SCAN", "program": "dft", "known_error": "These runs use's own PAW data, which differ from the ground state's."}, "notes": ["The gradients are for atoms at rest. Vzz is the tensor's principal value of largest size. A coupling is the size of eQVzz/h, for the isotope's tabulated quadrupole moment Q (Stone, IAEA, INDC(NDS)-0833, 2021). A site's number counts its element's sites in the structure's order.", "Spin–orbit coupling is left out, which can move the gradients at and beside Au. In our tests it moved some heavy elements' by next to nothing, and Bi's in Bi₂Se₃ by over half."], "caution": "Some of these results are doubtful; see the notes after them.", "values": {"sites": {"Ca1": {"Vzz_1e21_V_per_m2": 1.2, "asymmetry": 0.36, "isotope": "43Ca", "quadrupole_coupling_size_MHz": 1.18, "highest_NQR_line_MHz": 0.25}, "Ca2": {"Vzz_1e21_V_per_m2": 0.41, "asymmetry": 0.93, "isotope": "43Ca", "quadrupole_coupling_size_MHz": 0.404, "highest_NQR_line_MHz": 0.078}, "Ca3": {"Vzz_1e21_V_per_m2": 1.29, "asymmetry": 0.09, "isotope": "43Ca", "quadrupole_coupling_size_MHz": 1.27, "highest_NQR_line_MHz": 0.271}, "Ca4": {"Vzz_1e21_V_per_m2": -0.92, "asymmetry": 0.08, "isotope": "43Ca", "quadrupole_coupling_size_MHz": 0.909, "highest_NQR_line_MHz": 0.195}, "Ca5": {"Vzz_1e21_V_per_m2": 0.96, "asymmetry": 0.31, "isotope": "43Ca", "quadrupole_coupling_size_MHz": 0.952, "highest_NQR_line_MHz": 0.202}, "Ca6": {"Vzz_1e21_V_per_m2": 1.02, "asymmetry": 0.37, "isotope": "43Ca", "quadrupole_coupling_size_MHz": 1.01, "highest_NQR_line_MHz": 0.214}, "Ca7": {"Vzz_1e21_V_per_m2": 1.36, "asymmetry": 0.48, "isotope": "43Ca", "quadrupole_coupling_size_MHz": 1.34, "highest_NQR_line_MHz": 0.28}, "Ca8": {"Vzz_1e21_V_per_m2": -0.39, "asymmetry": 0.53, "isotope": "43Ca", "quadrupole_coupling_size_MHz": 0.388, "highest_NQR_line_MHz": 0.081}, "Ca9": {"Vzz_1e21_V_per_m2": 1.14, "asymmetry": 0.87, "isotope": "43Ca", "quadrupole_coupling_size_MHz": 1.13, "highest_NQR_line_MHz": 0.222}, "Ca10": {"Vzz_1e21_V_per_m2": 1.09, "asymmetry": 0.44, "isotope": "43Ca", "quadrupole_coupling_size_MHz": 1.07, "highest_NQR_line_MHz": 0.225}, "Au1": {"Vzz_1e21_V_per_m2": -9.84, "asymmetry": 0.67, "Vzz_axis": "towards a neighbouring Si", "isotope": "197Au", "quadrupole_coupling_size_MHz": 130, "highest_NQR_line_MHz": 69.8}, "Au2": {"Vzz_1e21_V_per_m2": 46.1, "asymmetry": 0.15, "Vzz_axis": "at 89° to its shortest bond (to Si)", "isotope": "197Au", "quadrupole_coupling_size_MHz": 609, "highest_NQR_line_MHz": 306}, "Au3": {"Vzz_1e21_V_per_m2": -26.0, "asymmetry": 0.58, "Vzz_axis": "towards a neighbouring Si", "isotope": "197Au", "quadrupole_coupling_size_MHz": 344, "highest_NQR_line_MHz": 181}, "Au4": {"Vzz_1e21_V_per_m2": 46.9, "asymmetry": 0.13, "Vzz_axis": "at 90° to its shortest bond (to Si)", "isotope": "197Au", "quadrupole_coupling_size_MHz": 620, "highest_NQR_line_MHz": 311}, "Au5": {"Vzz_1e21_V_per_m2": 44.3, "asymmetry": 0.28, "Vzz_axis": "at 88° to its shortest bond (to Si)", "isotope": "197Au", "quadrupole_coupling_size_MHz": 586, "highest_NQR_line_MHz": 297}, "Au6": {"Vzz_1e21_V_per_m2": -14.3, "asymmetry": 0.29, "Vzz_axis": "along c", "isotope": "197Au", "quadrupole_coupling_size_MHz": 189, "highest_NQR_line_MHz": 95.6}, "Au7": {"Vzz_1e21_V_per_m2": 45.7, "asymmetry": 0.08, "Vzz_axis": "at 90° to its shortest bond (to Si)", "isotope": "197Au", "quadrupole_coupling_size_MHz": 605, "highest_NQR_line_MHz": 303}, "Au8": {"Vzz_1e21_V_per_m2": 40.3, "asymmetry": 0.47, "Vzz_axis": "at 90° to its shortest bond (to Si)", "isotope": "197Au", "quadrupole_coupling_size_MHz": 533, "highest_NQR_line_MHz": 276}, "Au9": {"Vzz_1e21_V_per_m2": 46.0, "asymmetry": 0.12, "Vzz_axis": "at 89° to its shortest bond (to Si)", "isotope": "197Au", "quadrupole_coupling_size_MHz": 608, "highest_NQR_line_MHz": 305}, "Au10": {"Vzz_1e21_V_per_m2": -29.8, "asymmetry": 0.76, "Vzz_axis": "towards a neighbouring Si", "isotope": "197Au", "quadrupole_coupling_size_MHz": 394, "highest_NQR_line_MHz": 215}, "Au11": {"Vzz_1e21_V_per_m2": 46.3, "asymmetry": 0.16, "Vzz_axis": "at 90° to its shortest bond (to Si)", "isotope": "197Au", "quadrupole_coupling_size_MHz": 613, "highest_NQR_line_MHz": 308}, "Au12": {"Vzz_1e21_V_per_m2": -40.4, "asymmetry": 0.57, "Vzz_axis": "along b", "isotope": "197Au", "quadrupole_coupling_size_MHz": 534, "highest_NQR_line_MHz": 281}, "Si1": {"Vzz_1e21_V_per_m2": 2.33, "asymmetry": 0.03}, "Si2": {"Vzz_1e21_V_per_m2": 2.4, "asymmetry": 0.04}, "Si3": {"Vzz_1e21_V_per_m2": 1.55, "asymmetry": 1.0}, "Si4": {"Vzz_1e21_V_per_m2": 1.94, "asymmetry": 0.11}, "Si5": {"Vzz_1e21_V_per_m2": 2.45, "asymmetry": 0.13}, "Si6": {"Vzz_1e21_V_per_m2": 2.63, "asymmetry": 0.42}, "Si7": {"Vzz_1e21_V_per_m2": 1.38, "asymmetry": 0.19}, "Si8": {"Vzz_1e21_V_per_m2": 0.69, "asymmetry": 0.62}}}, "structure": {"cell": {"a": 10.519, "b": 4.455, "c": 26.51, "beta": 97.35}, "sites": [["Ca", "2a", 0, 0, 0], ["Ca", "2a", 0.0479, 0, 0.5141], ["Ca", "2a", 0.1965, 0, 0.3942], ["Ca", "2a", 0.2524, 0, 0.9168], ["Ca", "2a", 0.4052, 0, 0.7975], ["Ca", "2a", 0.4463, 0, 0.312], ["Ca", "2a", 0.6003, 0, 0.1979], ["Ca", "2a", 0.657, 0, 0.7188], ["Ca", "2a", 0.8012, 0, 0.5933], ["Ca", "2a", 0.8459, 0, 0.1144], ["Au", "2a", 0.0987, 0, 0.8047], ["Au", "2a", 0.1361, 0, 0.1185], ["Au", "2a", 0.143, 0, 0.6356], ["Au", "2a", 0.3129, 0, 0.032], ["Au", "2a", 0.3291, 0, 0.5068], ["Au", "2a", 0.4981, 0, 0.5988], ["Au", "2a", 0.5137, 0, 0.4256], ["Au", "2a", 0.5443, 0, 0.9204], ["Au", "2a", 0.7365, 0, 0.3151], ["Au", "2a", 0.7411, 0, 0.838], ["Au", "2a", 0.9141, 0, 0.2281], ["Au", "2a", 0.9387, 0, 0.7088], ["Si", "2a", 0.1526, 0, 0.274], ["Si", "2a", 0.2966, 0, 0.2036], ["Si", "2a", 0.3678, 0, 0.6769], ["Si", "2a", 0.5521, 0, 0.0772], ["Si", "2a", 0.6965, 0, 0.0061], ["Si", "2a", 0.7516, 0, 0.47], ["Si", "2a", 0.8962, 0, 0.4004], ["Si", "2a", 0.9616, 0, 0.8831]], "relaxed_in": "r²SCAN", "starting_structure": "a calculated one from the Materials Project"}, "ground_state": {"method": "r²SCAN", "program": "dft", "energy_above_hull_meV_per_atom": 5, "magnetic_order": "none"}, "notes_on_the_results": {"notes": ["By Löwdin's projections in the DFT code, Au11's d orbitals hold 9.60 electrons, and dxy + dx²−y² − (dxz + dyz)/2 − dz² is −0.05, with z along the axis of Vzz; Au2's d orbitals hold 9.60 electrons, and dxy + dx²−y² − (dxz + dyz)/2 − dz² is −0.05, with z along the axis of Vzz; Au4's d orbitals hold 9.61 electrons, and dxy + dx²−y² − (dxz + dyz)/2 − dz² is −0.06, with z along the axis of Vzz. These counts move charge from anions to cations, so they compare only between sites with like neighbours, and to about 0.03 electron. A positive imbalance makes Vzz more positive, but uneven p orbitals, which aren't counted, often outweigh it.", "The gradient at Au1, Au2, Au3, Au4, Au5, Au6, Au7, Au8, Au9, Au10, Au11 and Au12 is less sure than the known error says. Those of linear gold(I) were 11 to 38% too small, and those of square-planar gold(III) up to 1.9 mm/s off, most of all where the measured one is near zero.", "At Ca1, Ca2, Ca3, Ca4, Ca5, Ca6, Ca7, Ca8, Ca9, Ca10, Si1, Si2, Si3, Si4, Si5, Si6, Si7 and Si8, a coarser mesh of k-points may change the gradient by up to a quarter, or by 0.04 × 10²¹ V/m² where it is small.", "Where the asymmetry is near 1, Vzz's sign and axis say little."]}, "run_times": {"this_property": ["r²SCAN single point with electric field gradients (30 atoms, 192 k-points): 2.7 min on 16 vCPUs (Intel Xeon).", "r²SCAN single point with electric field gradients on a coarser k-mesh as a check (30 atoms, 96 k-points): 7.6 min on 4 vCPUs (Intel Xeon).", "r²SCAN single point (30 atoms, 150 k-points): 2.3 min on 16 vCPUs (Intel Xeon).", "Together these used 1.8 vCPU-hours."]}}